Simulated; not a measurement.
{"formula": "Ca6Au3Ge5", "space_group": "Cm", "property": "Mössbauer parameters", "of": {"nucleus": "197Au"}, "method": {"name": "r²SCAN", "program": "dft", "known_error": "Those of linear gold(I) were 11 to 38% too small, and those of square-planar gold(III) up to 1.9 mm/s off, most of all where the measured one is near zero."}, "notes": ["Spin–orbit coupling is left out, which can move the gradients at and beside Au. In our tests it moved some heavy elements' by next to nothing, and Bi's in Bi₂Se₃ by over half.", "The line was fitted to shifts from −1.47 to +2.45 mm/s, so one outside that range may be further off."], "structure": {"cell": {"a": 10.83, "b": 4.494, "c": 14.344, "beta": 110.14}, "sites": [["Ca", "2a", 0, 0, 0], ["Ca", "2a", 0.0615, 0, 0.5382], ["Ca", "2a", 0.1422, 0, 0.3086], ["Ca", "2a", 0.2058, 0, 0.8476], ["Ca", "2a", 0.3451, 0, 0.1553], ["Ca", "2a", 0.8616, 0, 0.696], ["Au", "2a", 0.3537, 0, 0.5426], ["Au", "2a", 0.4922, 0, 0.3825], ["Au", "2a", 0.8385, 0, 0.3081], ["Ge", "2a", 0.4962, 0, 0.8477], ["Ge", "2a", 0.5742, 0, 0.6975], ["Ge", "2a", 0.6301, 0, 0.1465], ["Ge", "2a", 0.7082, 0, 0.9983], ["Ge", "2a", 0.7453, 0, 0.4665]], "relaxed_in": "r²SCAN", "starting_structure": "a guess, made by putting other elements into another crystal's structure, and relaxing or resizing it with learned potentials"}, "values": {"sites": {"Au1": {"isomer_shift_mm_per_s": null, "quadrupole_splitting_mm_per_s": 4.13, "Vzz_1e21_V_per_m2": 38.8, "asymmetry": 0.13, "Vzz_axis": "at 87° to its shortest bond (to Ge)"}, "Au2": {"isomer_shift_mm_per_s": null, "quadrupole_splitting_mm_per_s": 3.22, "Vzz_1e21_V_per_m2": 29.3, "asymmetry": 0.48, "Vzz_axis": "at 88° to its shortest bond (to Ge)"}, "Au3": {"isomer_shift_mm_per_s": null, "quadrupole_splitting_mm_per_s": -1.46, "Vzz_1e21_V_per_m2": -12.6, "asymmetry": 0.77, "Vzz_axis": "towards a neighbouring Ge"}}}, "ground_state": {"method": "r²SCAN", "program": "dft", "energy_above_hull_meV_per_atom": 6, "magnetic_order": "none"}, "notes_on_the_results": {"notes": ["The parameters are for atoms at rest. Velocities are for the γ ray of 77.3 keV. The splitting has the sign of eQVzz, for the ground level's tabulated quadrupole moment Q of +547 mb (Stone, IAEA, INDC(NDS)-0833, 2021). A site's number counts its element's sites in the structure's order.", "At Au1 the isomer shift comes out as +3.90 mm/s.", "At Au2 the isomer shift comes out as +4.56 mm/s.", "At Au3 the isomer shift comes out as +3.76 mm/s.", "By Löwdin's projections in the DFT code, Au1's d orbitals hold 9.61 electrons, and dxy + dx²−y² − (dxz + dyz)/2 − dz² is −0.07, with z along the axis of Vzz; Au2's d orbitals hold 9.68 electrons, and dxy + dx²−y² − (dxz + dyz)/2 − dz² is −0.04, with z along the axis of Vzz; Au3's d orbitals hold 9.64 electrons, and dxy + dx²−y² − (dxz + dyz)/2 − dz² is +0.02, with z along the axis of Vzz. These counts move charge from anions to cations, so they compare only between sites with like neighbours, and to about 0.03 electron. A positive imbalance makes Vzz more positive, but uneven p orbitals, which aren't counted, often outweigh it.", "The isomer shift is against a source in Pt, from the density at the nucleus by a straight line that is fitted to the measured shifts of 12 sites. It misses those by nearly a fifth of their range, so the shift isn't given as a value."]}, "run_times": {"this_property": ["r²SCAN single point with electric field gradients (14 atoms, 720 k-points): 3.1 min on 16 vCPUs (Intel Xeon).", "r²SCAN single point with electric field gradients on a coarser k-mesh as a check (14 atoms, 288 k-points): 4.1 min on 4 vCPUs (Intel Xeon).", "r²SCAN single point (14 atoms, 288 k-points): 34 s on 16 vCPUs (AMD EPYC).", "Together these used 74 vCPU-minutes."]}}